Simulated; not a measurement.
{"material": "amorphous SiO₂/largely crystalline HfO₂ with an oxide layer of 75% P and 25% Pa", "family": "dipole layers between amorphous silica and largely crystalline hafnia", "design": {"dopant": "P", "codopant": "Pa", "share": 25}, "added_cations_1e14_per_cm2": {"P": 5.44, "Pa": 1.81}, "method": "Learned potentials made this structure. NEP89 quenched the two films, and PET-MAD relaxed them, and then, with every mass set to 25 u, melted the middle of the stack at 5000 K, held it at 3200 K for 4.5 ps, cooled it to 1400 K in 9 ps and then to 100 K, and relaxed it. r²SCAN at 500 eV (PAW, Γ point, dipole correction) then relaxed it for up to 12 steps, towards 0.12 eV/Å. Atoms tagged 0 stayed where the potentials put them, and those tagged 2 moved as one body. The undoped stacks' and crystalline oxides' values were calculated beforehand in the DFT code, with the same PAW files. A threshold shift is the vacuum step of a blank, which is the same stack with a layer of HfO₂, less this stack's. In trials with P alone, no chain of bonds joined the silica to the hafnia in 3 of 16 cells. The shift of such a cell is that of two separate faces with the oxide between them, and not of a bonded gate stack.", "check_against_measurements": "This method missed its check: for six elements, differences between mean shifts were 0.32 V off, where 0.25 was allowed and predicting no change gives 0.44. That supports a large change's direction, and not its size. The other quantities are unchecked. No measured shift was compared for P. No measured shift was compared for Pa.", "limits": "There is no silicon channel, gate metal or fixed charge, and the layer was put at the interface by hand. The potentials have no explicit long-range electrostatics. PET-MAD's energies favour large dipoles more than r²SCAN's do, so it probably exaggerates differences between layers. The slab's free faces can set its gap. The melt's height is fixed by an assumed volume for each oxide, which the added thickness mostly repeats.", "note": "This is one small glass. Its step scatters from glass to glass by 0.6 to 1.2 V, depending on the layer, so only the mean of many is a prediction. A state's shares are as the DFT code divides it among the atoms, and another division would give other shares.", "zero_of_the_shifts": "The blank only adds HfO₂ to HfO₂, which should shift nothing, yet its vacuum step lies 0.26 ± 0.05 V from that of the stack with no layer, for an unknown cause. So the zero of these shifts is unsure by about that much, and those from the blank were mostly more negative than the measured ones.", "threshold_shift_of_all_cells_V": {"mean": -0.594, "standard_error": 0.094, "cells": 126, "mean_from_the_stack_with_no_layer": -0.326}, "r2SCAN": {"vacuum_step_hafnia_less_silica_eV": -0.82, "slab_gap_eV": 2.958, "highest_filled_state_shares": {"Si": 0.0, "O": 0.95, "Hf": 0.04, "P": 0.0, "Pa": 0.0}, "lowest_empty_state_shares": {"Si": 0.0, "O": 0.09, "Hf": 0.0, "P": 0.0, "Pa": 0.91}, "threshold_shift_V": -0.874, "largest_force_left_eV_per_angstrom": 0.102, "dopants": {"P": {"effective_coordination_number": 3.8, "oxygen_bond_angstrom": 1.539, "share_of_its_oxygens_on_Si": 0.38, "share_of_its_oxygens_on_Hf": 0.24}, "Pa": {"effective_coordination_number": 5.15, "oxygen_bond_angstrom": 2.175, "share_of_its_oxygens_on_Si": 0.1, "share_of_its_oxygens_on_Hf": 0.9}}, "Si_O_Si_bridges": 44, "oxygens_on_one_Si": 9, "O_O_bonds": 0}, "structure_from_the_learned_potentials": {"cell_angstrom": [10.5, 10.5, 30.0], "elements": "Si O O O O O Si O O O O O Si Si O Si O O O Si O O O Si O Si Si Si O O Si Si O Si Si Si O O O Si Si O Si O O Si O O O O O Si O Si O O O O Si O Si O Si O O O O O O O O O O O O O O O Hf Hf O O O O O Hf Hf Hf Hf O O O O O O O Hf O Hf Hf O Hf O Hf Hf O O O O O Hf O O O O O O Hf O O O Hf O O Hf Hf O Hf O O Hf O Hf Hf O Hf O O O O O O Hf Hf O O O O O O O O O O P P P O O P Pa O P O P Pa O O O O O O", "tags": "1101111100111111100001001000011101100010000010000010101010100010111001111112221212212121112122112122222122211121121221121211111222122122111222111111111111111111111111111111", "positions_angstrom": [[9.784, 3.004, 11.174], [4.037, 5.46, 14.663], [5.498, 1.942, 7.639], [5.036, 8.738, 11.806], [4.8, 10.289, 14.317], [3.576, 7.836, 9.851], [2.488, 6.765, 9.296], [9.701, 5.503, 17.589], [8.62, 5.064, 6.539], [3.021, 6.167, 7.845], [4.041, 0.522, 12.15], [7.173, 6.118, 11.418], [4.89, 8.756, 10.201], [7.079, 2.497, 12.452], [2.097, 5.628, 10.433], [1.677, 4.852, 11.801], [8.798, 3.503, 19.379], [2.45, 4.68, 5.636], [6.457, 4.384, 7.868], [3.416, 8.642, 6.1], [3.221, 0.674, 7.279], [8.335, 6.095, 8.963], [1.993, 8.897, 6.896], [6.089, 3.212, 6.817], [2.966, 4.457, 12.643], [8.752, 9.887, 7.161], [2.376, 6.126, 6.33], [6.188, 8.374, 7.651], [5.011, 3.895, 5.813], [3.811, 1.974, 9.792], [7.202, 5.674, 12.983], [4.746, 1.123, 10.834], [9.232, 0.253, 5.862], [8.486, 5.841, 10.5], [3.416, 3.988, 14.152], [0.744, 7.982, 7.423], [3.233, 3.182, 7.632], [9.786, 8.64, 7.334], [1.093, 7.548, 8.959], [7.53, 5.58, 7.655], [8.826, 3.444, 6.44], [0.48, 1.343, 7.479], [0.002, 1.269, 5.92], [3.533, 9.895, 5.07], [6.18, 6.477, 13.937], [3.462, 3.5, 6.032], [7.404, 2.807, 5.969], [4.726, 8.61, 7.033], [8.807, 0.345, 8.48], [3.287, 2.171, 5.126], [6.487, 9.417, 17.098], [3.953, 1.818, 8.181], [8.657, 2.298, 12.094], [2.821, 0.724, 5.673], [4.504, 2.791, 13.923], [9.991, 2.781, 5.512], [6.055, 2.071, 11.226], [9.069, 2.975, 7.982], [4.095, 9.478, 12.969], [6.768, 6.92, 7.233], [9.789, 1.638, 8.539], [0.836, 6.633, 6.492], [5.272, 1.43, 14.459], [7.237, 9.408, 6.987], [4.955, 10.342, 9.818], [10.229, 1.952, 10.04], [9.024, 4.353, 10.681], [3.229, 7.18, 5.419], [1.272, 0.677, 5.158], [0.697, 3.574, 11.725], [6.992, 4.078, 12.991], [6.114, 8.234, 9.275], [3.043, 1.096, 15.572], [0.99, 5.469, 20.929], [6.252, 1.758, 21.292], [10.08, 5.291, 24.881], [2.023, 5.297, 24.92], [7.591, 3.549, 23.112], [2.325, 1.911, 19.301], [0.875, 0.041, 24.501], [9.002, 0.138, 19.352], [10.117, 3.54, 22.924], [2.024, 8.79, 24.92], [6.238, 7.198, 18.925], [4.824, 5.303, 24.862], [10.456, 0.018, 20.805], [3.455, 8.795, 23.386], [10.3, 3.623, 20.814], [5.254, 3.126, 17.456], [3.625, 8.868, 21.256], [4.826, 1.802, 24.864], [10.218, 9.495, 16.956], [10.117, 7.043, 22.924], [4.866, 7.047, 22.904], [8.943, 8.802, 21.249], [3.644, 3.484, 16.311], [8.708, 5.298, 23.408], [3.863, 3.744, 19.096], [8.707, 1.798, 23.408], [0.875, 7.043, 24.503], [7.593, 7.05, 23.113], [6.116, 0.051, 24.496], [4.825, 8.8, 24.86], [2.372, 8.68, 19.503], [0.876, 3.542, 24.503], [2.337, 0.043, 23.102], [4.865, 3.546, 22.908], [2.35, 9.28, 12.79], [4.196, 9.552, 18.995], [3.774, 5.195, 21.257], [6.117, 3.55, 24.495], [0.934, 8.662, 20.923], [4.032, 7.855, 13.769], [7.265, 5.3, 24.925], [3.695, 1.745, 20.976], [2.339, 3.546, 23.106], [10.08, 8.799, 24.88], [7.594, 5.18, 18.904], [1.794, 5.415, 17.542], [2.026, 1.792, 24.92], [5.68, 1.607, 16.04], [6.117, 7.05, 24.492], [6.252, 5.232, 20.523], [8.812, 6.206, 13.419], [5.107, 7.007, 20.664], [5.1, 3.486, 20.804], [2.238, 8.89, 17.262], [3.456, 1.795, 23.388], [7.267, 1.802, 24.93], [7.589, 0.052, 23.114], [2.46, 5.215, 19.564], [7.264, 8.802, 24.926], [3.455, 5.298, 23.388], [5.049, 10.487, 20.793], [2.336, 7.046, 23.101], [8.707, 8.801, 23.407], [8.658, 6.999, 19.321], [0.94, 1.806, 20.954], [6.443, 0.25, 19.281], [4.864, 0.048, 22.907], [10.084, 1.792, 24.877], [10.115, 0.039, 22.921], [10.079, 7.031, 20.824], [7.735, 1.746, 19.881], [1.578, 2.286, 17.218], [1.238, 3.588, 19.374], [0.749, 7.151, 18.865], [6.536, 4.676, 17.306], [0.773, 5.921, 12.759], [6.198, 8.768, 20.938], [9.61, 6.904, 11.162], [4.091, 1.383, 18.092], [1.541, 0.046, 19.324], [0.582, 7.212, 16.33], [10.033, 6.809, 12.65], [0.905, 8.779, 16.491], [4.774, 6.855, 14.664], [6.324, 3.035, 19.166], [1.393, 9.067, 14.997], [2.483, 2.435, 16.037], [4.619, 10.043, 16.965], [3.508, 6.958, 19.382], [0.508, 6.216, 17.585], [2.001, 3.271, 14.745], [1.011, 9.469, 13.529], [7.559, 8.854, 19.097], [9.028, 1.812, 21.367], [8.994, 5.294, 21.308], [10.444, 8.195, 13.157], [4.965, 7.43, 16.012], [6.687, 1.512, 13.655], [0.244, 0.176, 13.312]]}, "structure_after_r2SCAN": {"cell_angstrom": [10.5, 10.5, 30.0], "elements": "Si O O O O O Si O O O O O Si Si O Si O O O Si O O O Si O Si Si Si O O Si Si O Si Si Si O O O Si Si O Si O O Si O O O O O Si O Si O O O O Si O Si O Si O O O O O O O O O O O O O O O Hf Hf O O O O O Hf Hf Hf Hf O O O O O O O Hf O Hf Hf O Hf O Hf Hf O O O O O Hf O O O O O O Hf O O O Hf O O Hf Hf O Hf O O Hf O Hf Hf O Hf O O O O O O Hf Hf O O O O O O O O O O P P P O O P Pa O P O P Pa O O O O O O", "tags": "1101111100111111100001001000011101100010000010000010101010100010111001111112221212212121112122112122222122211121121221121211111222122122111222111111111111111111111111111111", "positions_angstrom": [[9.834, 2.943, 11.175], [4.133, 5.259, 14.656], [5.498, 1.942, 7.639], [5.136, 8.64, 11.759], [4.923, 10.056, 14.247], [3.589, 7.823, 9.832], [2.497, 6.746, 9.304], [9.858, 5.092, 17.436], [8.62, 5.064, 6.539], [3.021, 6.167, 7.845], [4.128, 0.415, 12.143], [7.236, 6.03, 11.44], [4.918, 8.713, 10.173], [7.15, 2.382, 12.447], [2.165, 5.596, 10.449], [1.768, 4.786, 11.814], [8.803, 3.073, 19.325], [2.45, 4.68, 5.636], [6.457, 4.384, 7.868], [3.416, 8.642, 6.1], [3.221, 0.674, 7.279], [8.343, 6.06, 8.971], [1.993, 8.897, 6.896], [6.089, 3.212, 6.817], [3.037, 4.321, 12.649], [8.752, 9.887, 7.161], [2.376, 6.126, 6.33], [6.188, 8.374, 7.651], [5.011, 3.895, 5.813], [3.85, 1.936, 9.798], [7.292, 5.556, 12.996], [4.793, 1.068, 10.828], [9.232, 0.253, 5.862], [8.526, 5.746, 10.496], [3.497, 3.777, 14.155], [0.744, 7.982, 7.423], [3.233, 3.182, 7.632], [9.786, 8.64, 7.334], [1.102, 7.529, 8.957], [7.53, 5.58, 7.655], [8.826, 3.444, 6.44], [0.48, 1.343, 7.479], [0.002, 1.269, 5.92], [3.533, 9.895, 5.07], [6.267, 6.331, 13.966], [3.462, 3.5, 6.032], [7.404, 2.807, 5.969], [4.726, 8.61, 7.033], [8.807, 0.345, 8.48], [3.287, 2.171, 5.126], [6.533, 9.021, 17.132], [3.953, 1.818, 8.181], [8.732, 2.191, 12.086], [2.821, 0.724, 5.673], [4.606, 2.605, 13.854], [9.991, 2.781, 5.512], [6.119, 1.998, 11.206], [9.069, 2.975, 7.982], [4.172, 9.324, 12.916], [6.768, 6.92, 7.233], [9.789, 1.638, 8.539], [0.836, 6.633, 6.492], [5.336, 1.215, 14.398], [7.237, 9.408, 6.987], [4.975, 10.298, 9.796], [10.286, 1.916, 10.023], [9.025, 4.243, 10.64], [3.229, 7.18, 5.419], [1.272, 0.677, 5.158], [0.735, 3.552, 11.701], [7.093, 3.96, 12.997], [6.148, 8.205, 9.262], [3.13, 0.828, 15.403], [1.02, 5.023, 20.868], [6.301, 1.324, 21.255], [10.094, 4.831, 24.801], [2.037, 4.836, 24.84], [7.606, 3.088, 23.032], [2.343, 1.488, 19.171], [0.889, -0.419, 24.421], [9.054, -0.298, 19.282], [10.132, 3.08, 22.843], [2.039, 8.33, 24.84], [6.351, 6.686, 18.965], [4.839, 4.842, 24.782], [10.506, -0.396, 20.724], [3.47, 8.335, 23.306], [10.325, 3.183, 20.73], [5.29, 2.832, 17.396], [3.666, 8.411, 21.178], [4.841, 1.342, 24.784], [10.394, 9.173, 16.806], [10.131, 6.582, 22.844], [4.88, 6.587, 22.823], [8.951, 8.34, 21.131], [3.699, 3.206, 16.168], [8.722, 4.838, 23.328], [3.888, 3.338, 18.995], [8.722, 1.338, 23.328], [0.89, 6.583, 24.422], [7.608, 6.59, 23.032], [6.13, -0.41, 24.415], [4.839, 8.34, 24.78], [2.449, 8.267, 19.432], [0.891, 3.082, 24.422], [2.351, -0.418, 23.022], [4.879, 3.086, 22.827], [2.446, 9.133, 12.711], [4.246, 9.188, 18.929], [3.789, 4.74, 21.175], [6.132, 3.089, 24.415], [0.976, 8.238, 20.844], [4.101, 7.625, 13.646], [7.279, 4.84, 24.845], [3.73, 1.282, 20.835], [2.354, 3.086, 23.025], [10.095, 8.339, 24.8], [7.654, 4.839, 18.964], [1.944, 5.019, 17.418], [2.041, 1.332, 24.84], [5.742, 1.312, 15.989], [6.132, 6.59, 24.412], [6.274, 4.726, 20.512], [8.905, 6.111, 13.409], [5.126, 6.531, 20.63], [5.117, 3.006, 20.728], [2.388, 8.518, 17.195], [3.471, 1.335, 23.308], [7.282, 1.342, 24.85], [7.604, -0.408, 23.034], [2.486, 4.799, 19.478], [7.279, 8.341, 24.846], [3.47, 4.837, 23.308], [5.076, 10.052, 20.732], [2.351, 6.585, 23.021], [8.722, 8.341, 23.326], [8.802, 6.595, 19.186], [0.988, 1.384, 20.858], [6.504, -0.218, 19.276], [4.878, -0.412, 22.827], [10.099, 1.332, 24.796], [10.13, -0.421, 22.841], [10.165, 6.59, 20.74], [7.769, 1.306, 19.805], [1.647, 1.948, 17.083], [1.261, 3.172, 19.281], [0.891, 6.7, 18.786], [6.59, 4.326, 17.358], [0.88, 5.858, 12.787], [6.229, 8.311, 20.882], [9.704, 6.75, 11.142], [4.096, 0.993, 17.957], [1.572, -0.379, 19.239], [0.728, 6.86, 16.248], [10.121, 6.712, 12.633], [1.072, 8.418, 16.402], [4.812, 6.672, 14.603], [6.289, 2.487, 19.08], [1.603, 8.68, 14.911], [2.535, 2.139, 15.895], [4.72, 9.72, 16.908], [3.576, 6.529, 19.325], [0.65, 5.809, 17.464], [2.048, 3.016, 14.64], [1.157, 9.301, 13.543], [7.613, 8.409, 19.143], [9.075, 1.357, 21.286], [8.999, 4.875, 21.186], [10.504, 8.133, 13.064], [4.926, 7.296, 15.943], [6.766, 1.344, 13.61], [0.452, 0.059, 13.503]]}, "run_times": ["melt and quench of 2 cells with the learned potential PET-MAD, 64 runs (172 atoms): 2,131 to 17,304 s each on 4 vCPUs (AMD EPYC, Intel Xeon).", "r²SCAN relaxation, 128 runs (172 atoms): 285 to 2,963 s each on 16 vCPUs (AMD EPYC, Intel Xeon).", "HSE06 single point, 4 runs (172 atoms): 396 to 627 s each on 16 vCPUs (AMD EPYC)."]}